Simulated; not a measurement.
{"title": "The residual resistivity of Ti5Si3 (Mn5Si3 type) with a long-range order of 0.76", "composition, at.%": {"Ti": 62.5, "Si": 37.5}, "the perfect crystal": "Ti5Si3 (Mn5Si3 type), P6_3/mcm (193)", "series": ["The residual resistivity of Ti5Si3 (Mn5Si3 type) as it loses its order", "The residual resistivity of silicides with a long-range order of about 0.75"], "method": "The Kubo–Greenwood formula, summed by our own script on the levels and velocities of plane-wave PAW DFT in VASP 6.6.1, in r²SCAN, PBEsol and LDA, all on structures that PBEsol relaxed at 400 eV on 2×2×2 k-points. Each method has one self-consistent run on each cell, on 8 other inequivalent k-points, at 400 eV, with a Gaussian smearing of 0.1 eV and the PBE PAW datasets Si and Ti_pv. The runs have no spin, and no moments were tried. A periodic cell conducts perfectly by itself, so each one's conductivity, as a mean over directions, was summed with an added scattering rate η of 0.1 to 0.5 eV (a Lorentzian's half width), and fitted to 1/(ρ + aη) + cη. The result is the cells' mean ρ, and the extrapolation is our own. The atoms are at rest, so it leaves out phonons, as well as grain boundaries, surfaces, spin–orbit coupling and localisation beyond the cell.", "structures found by": "Three supercells of different shapes each had 120 Ti and 72 Si sites. In each, 11 random atoms of each element swapped places. The long-range order is 1 less the shares of each element's sites that hold the other, so that 0 is random. Each cell was shaken and relaxed on the learned potential PET-MAD, and PBEsol then relaxed its atoms and its cell. The disorder is frozen in, and wasn't annealed. We didn't calculate whether the crystal would hold so much, or would hold it in this form, so a real film may instead have other defects, clusters or a second phase.", "our tests": "We compared about 680 of our results with about 3 defects for each 100 sites, in PBEsol, with the dilute limit by another method and program, which they needn't match exactly. In hosts with ample carriers, about 530 defects with no spin gave a median of 0.99 times that limit, with four fifths between 0.78 and 1.22 times, and all between 0.3 and 2.5. Another 70 weak scatterers, whose limit is under 5 µΩ·cm, gave 0.8 to 2.3 times, and 34 that were run with spin 0.2 to 1.9. In semimetals and other hosts with few carriers, 46 gave 0.1 to 3.3 times. That leaves out the cases that we call unresolved and ten whose guests lay in another place, and no larger amount was compared. The functionals share these errors, so their spread is no bound on them.", "lab check": "This method narrowly passed its lab check on crystals. r²SCAN (or PBEsol, for three with moments) was off by a factor of 1.32 on average, where our limit for passing is 1.35, against the measured residual resistivities of 21 crystals with 2 to 26% of vacancies or solutes. It gave 0.6 to 1.3 times the measured value, but 3.5 times for one nitride whose perfect crystal is unstable. It put in the right order all ten pairs that differ only in amount, and whose measured values differ by over 20%. None had interstitials or exchanged atoms, and none was of NiAl, TiN, Ru, Mo, Rh or Ir.", "doubts": ["Some of these results are doubtful; see the notes after them."], "results": {"r²SCAN": {"the residual resistivity, in µΩ·cm": 203, "the same from each cell alone, µΩ·cm": [196, 204, 208], "the same from η of 0.2 to 0.6 eV, µΩ·cm": 202, "the same for the perfect crystal, which should give zero, µΩ·cm": 25.5, "states at the Fermi level, per eV and atom": 0.71, "the perfect crystal's states there": 0.51, "energy over the perfect crystal, eV per atom": 0.247}, "PBEsol": {"the residual resistivity, in µΩ·cm": 193, "the same from each cell alone, µΩ·cm": [187, 193, 197], "the same from η of 0.2 to 0.6 eV, µΩ·cm": 192, "the same for the perfect crystal, which should give zero, µΩ·cm": 29.8, "states at the Fermi level, per eV and atom": 0.79, "the perfect crystal's states there": 0.56, "energy over the perfect crystal, eV per atom": 0.23}, "LDA": {"the residual resistivity, in µΩ·cm": 191, "the same from each cell alone, µΩ·cm": [186, 191, 195], "the same from η of 0.2 to 0.6 eV, µΩ·cm": 190, "the same for the perfect crystal, which should give zero, µΩ·cm": 30.9, "states at the Fermi level, per eV and atom": 0.81, "the perfect crystal's states there": 0.57, "energy over the perfect crystal, eV per atom": 0.228}}, "the methods' range, as % of their mean": 6, "the relaxed cells, in PBEsol": {"density, g/cm³": 4.42, "the perfect crystal's density, g/cm³": 4.46, "swelling over the perfect crystal with as many sites, % by volume (unsure by 0.5 points or more)": 0.9, "the largest principal strain of any cell against the perfect crystal, at equal volumes, % (unsure by up to 2 points)": 1.7, "rms move of the atoms from their sites, Å": 0.34, "shortest and typical distance from an atom of the first element to the nearest of the second, Å": {"Si–Si": [2.29, 2.71], "Si–Ti": [2.36, 2.54], "Ti–Ti": [2.46, 2.66]}}, "the first cell": {"vectors, Å": [[11.158, -6.389, 0.126], [7.506, 12.895, 0.116], [0.191, 0.03, 15.192]], "atoms, Å": [["Si", 10.74, -4.88, 4.18], ["Si", 3.5, 4.91, 4.3], ["Si", 4.53, 0.2, 3.75], ["Si", 13.21, -2.43, 1.49], ["Si", 9.33, -4.02, 1.48], ["Si", 12.75, -3.47, 4.29], ["Si", 2.88, 0.12, 1.42], ["Si", 11.08, -2.38, 7.87], ["Si", 4.59, 0.09, 8.83], ["Si", 9.61, -3.69, 6.57], ["Si", 8.87, -2.49, 8.98], ["Si", 12.78, -3.72, 9.07], ["Si", 2.95, 0.21, 6.51], ["Si", 4.55, 0.19, 13.96], ["Si", 13.51, -2.38, 11.58], ["Si", 9.81, -3.86, 11.49], ["Si", 12.71, -3.84, 14.16], ["Si", 3.0, 0.12, 11.52], ["Si", 9.72, 3.87, 1.23], ["Si", 5.94, 2.65, 1.41], ["Si", 5.49, 3.8, 3.9], ["Si", 9.1, 2.48, 3.82], ["Si", 10.44, -0.02, 1.52], ["Si", 8.07, 1.47, 6.39], ["Si", 10.01, 3.95, 6.34], ["Si", 6.01, 2.62, 6.4], ["Si", 5.44, 3.93, 9.02], ["Si", 9.15, 2.57, 9.21], ["Si", 10.25, 0.31, 6.56], ["Si", 7.9, 0.69, 12.21], ["Si", 9.94, 3.91, 11.5], ["Si", 6.2, 2.55, 11.4], ["Si", 5.32, 4.04, 14.11], ["Si", 10.36, 0.2, 11.8], ["Si", 8.29, 6.32, 3.99], ["Si", 6.14, 10.21, 1.47], ["Si", 13.57, 2.69, 1.43], ["Si", 6.69, 6.39, 1.37], ["Si", 8.44, 6.41, 8.7], ["Si", 6.27, 10.49, 6.18], ["Si", 13.81, 2.68, 6.16], ["Si", 12.89, 3.98, 9.04], ["Si", 5.47, 9.03, 9.0], ["Si", 8.49, 6.48, 13.92], ["Si", 6.22, 10.37, 11.38], ["Si", 13.74, 2.59, 11.31], ["Si", 12.93, 4.0, 14.2], ["Si", 5.43, 9.01, 14.01], ["Si", 6.89, 6.48, 11.53], ["Si", 15.01, 7.99, 15.32], ["Si", 10.25, 7.56, 3.62], ["Si", 17.3, 6.21, 1.33], ["Si", 15.76, 6.92, 3.87], ["Si", 5.98, -2.33, 1.0], ["Si", 9.76, 9.04, 1.21], ["Si", 8.98, 10.56, 3.87], ["Si", 12.19, 9.0, 4.14], ["Si", 13.91, 6.44, 1.64], ["Si", 14.27, 8.54, 5.2], ["Si", 3.67, -1.7, 5.06], ["Si", 10.51, 7.74, 8.98], ["Si", 15.83, 6.58, 8.89], ["Si", 5.96, -2.4, 6.36], ["Si", 10.01, 9.12, 6.26], ["Si", 9.07, 10.52, 9.02], ["Si", 12.72, 9.07, 9.12], ["Si", 14.25, 6.52, 6.66], ["Si", 15.91, 6.4, 13.72], ["Si", 6.06, -2.52, 11.54], ["Si", 9.93, 9.07, 11.61], ["Si", 9.15, 10.36, 14.06], ["Si", 14.32, 6.49, 11.66], ["Ti", 10.84, -2.44, 2.79], ["Ti", 3.62, 2.25, 0.13], ["Ti", 3.65, 2.34, 2.65], ["Ti", 10.91, -2.31, 0.27], ["Ti", 1.86, 0.21, 3.96], ["Ti", 11.89, -4.9, 1.59], ["Ti", 8.28, -1.44, 1.76], ["Ti", 5.53, 0.16, 1.32], ["Ti", 8.77, -3.21, 4.16], ["Ti", 3.81, 2.25, 5.19], ["Ti", 3.83, 2.33, 7.71], ["Ti", 10.98, -1.88, 5.4], ["Ti", 1.91, 0.12, 8.96], ["Ti", 12.09, -4.66, 6.63], ["Ti", 8.26, -1.28, 6.58], ["Ti", 10.32, -4.72, 8.99], ["Ti", 3.15, 5.03, 9.03], ["Ti", 5.59, 0.09, 6.32], ["Ti", 13.37, -2.25, 6.63], ["Ti", 11.12, -2.17, 12.88], ["Ti", 3.88, 2.22, 10.22], ["Ti", 3.85, 2.32, 12.73], ["Ti", 11.18, -1.9, 10.3], ["Ti", 1.95, 0.03, 14.02], ["Ti", 12.2, -4.68, 11.55], ["Ti", 8.46, -1.64, 11.44], ["Ti", 10.34, -4.86, 14.12], ["Ti", 14.07, -1.49, 14.12], ["Ti", 5.62, 0.04, 11.33], ["Ti", 8.55, -2.72, 14.6], ["Ti", 7.57, 4.26, 2.6], ["Ti", 11.25, 2.16, 0.15], ["Ti", 11.32, 2.15, 2.61], ["Ti", 7.68, 4.32, 15.24], ["Ti", 9.31, -0.09, 4.05], ["Ti", 8.33, 1.61, 1.37], ["Ti", 4.51, 4.96, 1.51], ["Ti", 6.7, 1.51, 3.89], ["Ti", 10.42, 4.76, 3.81], ["Ti", 13.11, 0.13, 1.15], ["Ti", 12.39, -0.58, 3.67], ["Ti", 7.75, 4.11, 7.68], ["Ti", 11.46, 1.97, 5.12], ["Ti", 11.48, 2.31, 7.67], ["Ti", 7.71, 4.14, 5.17], ["Ti", 9.34, 0.06, 9.13], ["Ti", 4.92, 4.96, 6.56], ["Ti", 6.73, 1.56, 8.89], ["Ti", 10.48, 4.81, 8.93], ["Ti", 13.66, 0.18, 6.21], ["Ti", 12.08, -0.11, 8.44], ["Ti", 7.62, 4.32, 12.75], ["Ti", 11.45, 2.06, 10.18], ["Ti", 11.68, 2.35, 12.73], ["Ti", 7.69, 4.41, 10.21], ["Ti", 9.19, -0.15, 14.37], ["Ti", 4.83, 4.9, 11.52], ["Ti", 6.6, 1.76, 14.11], ["Ti", 10.51, 4.91, 13.95], ["Ti", 13.19, 0.12, 11.47], ["Ti", 11.86, 0.05, 14.02], ["Ti", 9.25, 2.41, 13.76], ["Ti", 15.17, 4.6, 2.67], ["Ti", 7.69, 8.56, 15.29], ["Ti", 7.67, 8.55, 2.64], ["Ti", 15.24, 4.55, 15.38], ["Ti", 5.71, 6.42, 3.89], ["Ti", 4.76, 8.03, 1.33], ["Ti", 12.06, 4.84, 1.39], ["Ti", 14.23, 1.17, 3.65], ["Ti", 17.86, 5.29, 3.86], ["Ti", 9.37, 6.44, 1.3], ["Ti", 13.01, 3.76, 3.88], ["Ti", 16.48, 2.73, 4.12], ["Ti", 15.17, 4.33, 7.72], ["Ti", 7.86, 8.66, 5.1], ["Ti", 7.75, 8.76, 7.65], ["Ti", 15.15, 4.75, 5.19], ["Ti", 5.85, 6.5, 8.98], ["Ti", 5.01, 8.06, 6.57], ["Ti", 12.36, 4.85, 6.47], ["Ti", 14.23, 1.68, 8.83], ["Ti", 17.85, 4.99, 8.94], ["Ti", 9.81, 6.53, 6.28], ["Ti", 7.08, 6.48, 6.36], ["Ti", 15.08, 4.25, 12.79], ["Ti", 7.78, 8.58, 10.19], ["Ti", 7.66, 8.65, 12.73], ["Ti", 15.14, 4.46, 10.24], ["Ti", 5.81, 6.51, 14.03], ["Ti", 4.92, 8.05, 11.45], ["Ti", 12.35, 4.89, 11.56], ["Ti", 14.2, 1.63, 13.99], ["Ti", 6.78, 11.28, 14.0], ["Ti", 9.59, 6.5, 11.35], ["Ti", 3.78, -2.05, 2.58], ["Ti", 14.4, 8.78, 2.63], ["Ti", 3.86, -1.96, 15.23], ["Ti", 12.85, 6.49, 4.1], ["Ti", 12.02, 8.11, 1.52], ["Ti", 8.5, 11.29, 1.39], ["Ti", 6.36, -1.62, 3.81], ["Ti", 3.74, -2.06, 7.56], ["Ti", 7.4, -4.15, 7.55], ["Ti", 13.13, 6.52, 9.11], ["Ti", 12.21, 8.04, 6.71], ["Ti", 8.67, 11.32, 6.44], ["Ti", 6.51, -1.58, 8.87], ["Ti", 16.93, 6.67, 6.42], ["Ti", 3.85, -2.03, 12.7], ["Ti", 15.02, 8.62, 10.31], ["Ti", 7.65, -4.24, 12.75], ["Ti", 3.81, -1.99, 10.19], ["Ti", 13.19, 6.5, 14.16], ["Ti", 12.27, 8.07, 11.59], ["Ti", 8.58, 11.34, 11.51], ["Ti", 10.55, 8.03, 14.02], ["Ti", 6.65, -1.14, 13.83], ["Ti", 17.0, 6.52, 11.4], ["Ti", 13.03, 9.21, 14.17]]}, "notes_on_the_results": {"doubts": ["The perfect crystal should give zero, but gives 25 µΩ·cm in r²SCAN, 30 µΩ·cm in PBEsol and 31 µΩ·cm in LDA, as the fit can take low transitions between a crystal's own bands for scattering. But these cells' spectrum in PBEsol is flat on average up to 0.3 eV, and each method's value is within 10% of what its lowest 0.05 eV gives with no fit, so the fit probably doesn't err so here.", "The perfect crystal has few or slow carriers, which so few k-points sample poorly, so with few or weak defects the value may be off severalfold."]}, "run_times": ["relaxations with the learned potential PET-MAD, and not DFT, 4 runs (192 atoms): 44 to 128 s each on 4 vCPUs (AMD EPYC, Intel Xeon).", "PBEsol relaxation, in VASP, 5 runs (192 atoms): 1,477 to 6,784 s each on 32 vCPUs (AMD EPYC, Intel Xeon).", "r²SCAN single point with optical matrix elements, in VASP, 6 runs (192 atoms): 2,110 to 5,766 s each on 32 vCPUs (AMD EPYC, Intel Xeon).", "PBEsol single point with optical matrix elements, in VASP, 6 runs (192 atoms): 1,418 to 3,679 s each on 32 vCPUs (AMD EPYC).", "LDA single point with optical matrix elements, in VASP, 6 runs (192 atoms): 1,904 to 3,054 s each on 32 vCPUs (AMD EPYC, Intel Xeon)."]}